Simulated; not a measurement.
{"formula": "CaAlIrO6", "space_group": "P-31c", "property": "orbital make-up of the electronic states", "method": {"name": "r²SCAN, with Löwdin's projections of the states", "program": "our DFT code", "known_error": "In our tests on 61 crystals, our DFT code and VASP agreed within 0.05 eV on a centre and 1 point on a share nine times in ten, but another choice of orbitals often changes a share by 10 to 60% of itself, and typically moves a centre by 0.1 eV, or by 0.3 for an early metal's d and 0.7 for a metal's p."}, "notes": ["Our DFT code projects the states on free atoms' orbitals, made orthogonal by Löwdin's method, and our own script averages over energy, so counts and shares are approximate.", "A shell's centre is the mean energy of the middle 80% of its filled states, over all its element's atoms, and its marks are the means around their 10% and 90% points. Its count includes its share of the bonds, so a formally empty shell has one too.", "What a shell has below the lowest energy that is counted, as in the 2s bands of N, O and F, is left out, so its count can be short.", "Energies are from the Fermi level, and states are counted down to −12 eV. A shell may have gaps between its marks, so its centre is a mean and needn't be a level. Weight in a distant band can pull a mark far out, and the centre too.", "Densities of states are of both spins, and are converged to about 5%, except beside narrow peaks and in dips. Those at the Fermi level are averaged over about 0.1 eV, so beside a steep edge they take in its tail.", "The rest of the states lies in shells that aren't named, such as most elements' outer s, or in no orbital, as between the atoms. Most metals' empty p shells aren't projected on, so their neighbours' counts and shares take in part of that weight.", "The empty d shell of Ca is projected on for the shares, and not for the counts.", "The d shell of Ca is wide enough to take in part of the neighbours' states, so its weight at the Fermi level can be too high.", "These states are calculated without spin–orbit coupling, which would split Ir 5d.", "The remaining notes are on the crystal's structure and ground state.", "Without a U, r²SCAN can turn an insulating oxide or halide with moments into a metal.", "The magnetic orders were compared without spin–orbit coupling, which is strong on Ir, and can change which is lowest.", "r²SCAN can give a metal moments that are too large, or that the real one lacks, and can choose the wrong order."], "caution": "The crystal's structure or ground state is in some doubt; see the notes after the results.", "structure": {"cell": {"a": 4.999, "c": 10.068}, "sites": [["Ca", "2b", 0, 0, 0], ["Al", "2c", "1/3", "2/3", 0.25], ["Ir", "2d", "2/3", "1/3", 0.25], ["O", "12i", 0.001, 0.3687, 0.1475]], "relaxed_in": "r²SCAN", "starting_structure": "a calculated one from the Alexandria database"}, "values": {"filled_shells": {"Al 3p": {"electrons_per_atom": 0.6, "centre_eV": -4.55, "lower_mark_eV": -7.0, "upper_mark_eV": -1.8}, "Ir 5d": {"electrons_per_atom": 5.9, "centre_eV": -5.55, "lower_mark_eV": -7.0, "upper_mark_eV": -0.8}, "O 2p": {"electrons_per_atom": 4.9, "centre_eV": -3.08, "lower_mark_eV": -6.4, "upper_mark_eV": -1.2}}, "states_at_the_fermi_level_per_eV_per_atom": 0.22, "mean_states_per_eV_per_atom_in_ranges_from_the_fermi_level": {"−1.5 to 0 eV": 0.44, "−0.3 to 0 eV": 0.52, "0 to 0.3 eV": 0.37, "0 to 1.5 eV": 0.3}, "shares_at_the_fermi_level_percent": {"O 2p": 59, "Ir 5d": 36, "Ca 3d": 2, "Al 3p": 1, "the rest": 2}, "states_at_the_fermi_level_per_eV_per_atom_of_its_element": {"Ca 3d": 0.034, "Al 3p": 0.018, "Ir 5d": 0.72, "O 2p": 0.2}}, "ground_state": {"method": "r²SCAN", "program": "our DFT code", "energy_above_hull_meV_per_atom": 70, "magnetic_order": "antiferromagnetic", "kind_of_order_is_decided_in_this_method": false}, "notes_on_the_results": {"notes": ["Within 1.5 eV of the Fermi level the density of states, per eV and atom and averaged over about 0.1 eV, is highest (1.13) at the lower end of that range. Within 1.5 eV of the Fermi level it is lowest (0.000) at the upper end of that range.", "The remaining notes are on the crystal's structure and ground state.", "The magnetic order is undecided, since the states that were compared may fill their orbitals differently.", "In its magnetic order, a distortion strains the crystal by up to 0.5% and shifts atoms by up to 0.02 Å, which is averaged out in the structure that is given.", "Spin–orbit coupling takes the ground state's density of states at the Fermi level from 0.22 to 0.30 per eV per atom."]}, "run_times": {"this_property": ["Our DFT code, r²SCAN single point with density of states, 2 runs (36 atoms, 112 k-points, 728-point k-mesh for the density of states, spin-polarised): 5.4 to 7.8 min each on 16 vCPUs (AMD EPYC).", "Of these, the runs added for the analysis of the shells (methods run: r²SCAN) used 2.1 vCPU-hours.", "Of these, the runs added for the analysis of the Fermi level (methods run: r²SCAN) used 86 vCPU-minutes.", "A calculation may also rest on runs that weren't added for it."]}}